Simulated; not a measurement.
{"formula": "KCoB4O6F3", "space_group": "P2_1/c", "property": "band gap", "method": {"name": "HSE06, without phonons or spin–orbit coupling", "program": "dft", "known_error": "In our tests on 44 magnetic insulators of 3d metals, HSE06 missed the measured gap, mostly an edge of absorption, by 0.7 eV on average, and was usually too wide."}, "notes": ["HSE06's band edges were sought on its k-mesh, at points where the ground state's bands lie at or near their edges, and where its own levels pointed to a narrower gap. So a place that symmetry doesn't fix is usually taken from those bands, and is only rough.", "Excitations within a partly filled d shell can absorb light far below this gap.", "Coordinates of k are in the reciprocal axes of the conventional cell.", "The remaining notes are on the crystal's structure and ground state.", "r²SCAN+U can choose the wrong magnetic order, or give one to a crystal that really has none."], "caution": "The crystal's structure or ground state is in some doubt; see the notes after the results.", "values": {"band_gap_eV": 5.09, "gap_type": "direct", "valence_top_at": "near k = (0.07, 0, 0.27)", "conduction_bottom_at": "near k = (0.07, 0, 0.27)", "least_direct_gap_eV": 5.09, "sizes_of_the_largest_moments_within_atomic_spheres_μB": {"Co": 2.65}}, "structure": {"cell": {"a": 9.113, "b": 7.584, "c": 8.76, "beta": 90.11}, "sites": [["K", "4e", 0.0152, 0.2298, 0.3732], ["Co", "4e", 0.491, 0.2363, 0.3792], ["B", "4e", 0.2952, 0.0807, 0.1223], ["B", "4e", 0.3018, 0.5903, 0.8763], ["B", "4e", 0.3036, 0.0808, 0.626], ["B", "4e", 0.3568, 0.5823, 0.3754], ["O", "4e", 0.3373, 0.0598, 0.2808], ["O", "4e", 0.3444, 0.2494, 0.0628], ["O", "4e", 0.355, 0.5626, 0.0311], ["O", "4e", 0.3573, 0.5665, 0.5306], ["O", "4e", 0.362, 0.0645, 0.7844], ["O", "4e", 0.3642, 0.7455, 0.31], ["F", "4e", 0.1379, 0.0663, 0.1055], ["F", "4e", 0.1459, 0.6187, 0.8781], ["F", "4e", 0.1469, 0.0713, 0.6429]], "relaxed_in": "r²SCAN+U (U = 2.3 eV on Co)", "starting_structure": "a measured one from the Crystallography Open Database"}, "ground_state": {"method": "r²SCAN+U", "program": "dft", "energy_above_hull_meV_per_atom": 0, "band_gap_eV": 3.94, "magnetic_order": "ferromagnetic", "kind_of_order_is_decided_in_this_method": false}, "notes_on_the_results": {"notes": ["Both edges belong to the minority spin.", "The remaining notes are on the crystal's structure and ground state.", "The magnetic order is undecided, since the lowest states are too close to rank with confidence."]}, "run_times": {"this_property": ["HSE06 single point with band energies (60 atoms, 12 k-points, bands at 8 k-points, spin-polarised): 77 s on 32 vCPUs (AMD EPYC)."]}}